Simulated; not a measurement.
{"formula": "Pd4In3Ga", "space_group": "R3", "property": "relaxed structure and formation energy", "method": {"name": "r²SCAN", "program": "dft", "known_error": "On alloys and other crystals with few anions or none in our tests, it missed measured formation enthalpies by 0.05 eV per atom and volumes by 1.5% on average. Its competing phases and elements may have used any of our builds. Put on one zero, their energies agreed within 0.13 meV per atom in nine of ten, but about one magnetic run in fifty ended in another state."}, "notes": ["A learned potential took the relaxation's first steps, and DFT finished it. No distortion of lower symmetry was looked for, except any that an order of spins or orbitals brings, so the crystal may be unstable against one.", "The hull is built from a list of measured and predicted phases of these elements, in the same method. Most of those were relaxed by a learned potential and then loosely by DFT, which in a few left the potential's cell as it was.", "In our tests the cohesive energies of 22 transition metals missed by 0.4 eV per atom on average, and a compound carries its elements' errors in proportion.", "The states at the Fermi level are averaged over about 0.1 eV.", "A label such as Pd1 counts that element's sites, in the structure's order.", "The formation energy is relative to fcc Pd (ferromagnetic in r²SCAN, unlike the real metal; the moments lower that metal by about 10 meV per Pd atom), tetragonal In and α-Ga.", "Our list of phases has no other structure of this formula, so none was compared."], "values": {"formation_energy_eV_per_atom": -0.574, "energy_above_hull_meV_per_atom": 20, "cohesive_energy_eV_per_atom": 3.88, "band_gap_eV": 0.0, "states_at_fermi_level_per_eV_per_atom": 0.3, "unenhanced_sommerfeld_coefficient_mJ_per_K2_per_mol_of_atoms": 0.71, "density_g_per_cm3": 10.16, "volume_Å3_per_atom": 17.15, "magnetic_order": "none", "dimensions_of_bonding": 3, "is_polar": true, "nearest_neighbours_Å": {"Pd–Ga": 2.54, "Pd–In": 2.72}, "neighbours": {"Pd1": "1 Ga at 2.54 Å, 6 In (3 at 2.72 and 3 at 2.85 Å) and 3 Pd at 3.10 Å", "Pd2": "2 Ga at 2.59 and 2.90 Å, 5 In at 2.74 to 2.86 Å and 5 Pd (1 at 3.10, 2 at 3.13 and 2 at 3.15 Å)", "In": "7 Pd at 2.72 to 2.86 Å, 4 In (2 at 3.15 and 2 at 3.20 Å) and 2 Ga at 3.19 and 3.25 Å", "Ga": "7 Pd (1 at 2.54, 3 at 2.59 and 3 at 2.90 Å) and 6 In (3 at 3.19 and 3 at 3.25 Å)"}, "lowest_mixture_of_other_formulas": [{"formula": "Pd13In9", "space_group": "P-3m1", "share_of_atoms": 0.393, "formation_energy_eV_per_atom": -0.588, "structure_is_by_analogy": true}, {"formula": "Pd2In3", "space_group": "P-3m1", "share_of_atoms": 0.357, "formation_energy_eV_per_atom": -0.556, "structure_is_from": "the Materials Project"}, {"formula": "PdGa", "space_group": "P2_13", "share_of_atoms": 0.25, "formation_energy_eV_per_atom": -0.656, "structure_is_from": "the Materials Project"}], "energy_above_that_mixture_meV_per_atom": 20}, "structure": {"cell": {"a": 7.388, "c": 8.709}, "sites": [["Pd", "3a", 0, 0, 0], ["Pd", "9b", 0.0318, 0.7731, 0.4944], ["In", "9b", 0.1095, 0.3969, 0.9155], ["Ga", "3a", 0, 0, 0.7078]], "relaxed_in": "r²SCAN", "before_relaxation": {"source": "a calculated one from the Open Quantum Materials Database", "space_group": "R3", "cell": {"a": 7.467, "c": 8.815}, "sites": [["Pd", "3a", 0, 0, 0], ["Pd", "9b", 0.0322, 0.7712, 0.4955], ["In", "9b", 0.1085, 0.3975, 0.9183], ["Ga", "3a", 0, 0, 0.7078]]}}, "notes_on_the_results": {"notes": ["The relaxed crystal is itself among the listed phases, one from OQMD.", "No lower state came from starting with parallel spins."]}, "run_times": {"relaxation_and_ground_state": ["The learned potential PET-MAD, first guess at the structure, which DFT may not use (8 atoms): 9 s on 4 vCPUs (Intel Xeon).", "r²SCAN single point, 5 runs (8 atoms): from 12 s (81 k-points, spin-polarised) to 31 s (686 k-points) on 4 vCPUs (AMD EPYC), summing to 93 s.", "r²SCAN relaxation (8 atoms, 250 k-points, 5 steps): 15 s on 16 vCPUs (AMD EPYC).", "r²SCAN single point with band energies (8 atoms, 324 k-points, bands at 266 k-points): 15 s on 16 vCPUs (AMD EPYC).", "Together these used 15 vCPU-minutes."]}}